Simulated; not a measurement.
{"formula": "Ba4SeS3", "space_group": "Cmmm", "property": "point defect", "of": {"defect": "interstitial Se"}, "method": {"name": "DD-RSH-CAM supercell at one k-point, with the atoms held where r²SCAN+rVV10 left them after a search in PBEsol, and corrected for its size", "program": "VASP 6.6.1, with our DFT code for the band gap and the permittivities, and pydefect 0.10.1 for the correction"}, "notes": ["Charges from +2 to −2 were calculated, in a supercell of 48 atoms whose images lie 12.1 Å apart. There, at one mean-value k-point, away from Γ, VASP relaxed 24 defect structures with PBEsol, and then, with r²SCAN+rVV10, the best at each charge that the defect held. A relaxation stops, often at its first step in the second functional, once it is predicted to gain under 4 meV more in the first or 8 meV in the second, and that gain is counted. One that runs out of steps may have up to 50 meV left. The size correction (after Kumagai and Oba) uses a static permittivity of 12.7.", "Only its likeliest places were calculated, so a lower one may have been missed. Only the nearest neighbours are listed, so longer bonds may be left out.", "The remaining notes are on the crystal's structure and ground state.", "The gap in r²SCAN+rVV10 is typically 20 to 30% too narrow, by our tests."], "caution": "Some of these results are doubtful; see the notes after them.", "values": {"host_band_gap_eV": 3.71, "stable_charges": [2, 0, -2], "further_charges_may_be_stable": true, "transition_levels": [{"charges": "+2/0", "above_valence_band_eV": 1.07, "below_conduction_band_eV": 2.65}, {"charges": "0/-2", "above_valence_band_eV": 3.35, "below_conduction_band_eV": 0.36}]}, "structure": {"cell": {"a": 9.118, "b": 12.894, "c": 4.558}, "sites": [["Ba", "4g", 0.2446, 0, 0], ["Ba", "4j", 0, 0.2473, 0.5], ["Se", "2c", 0.5, 0, 0.5], ["S", "2d", 0, 0, 0.5], ["S", "4e", 0.25, 0.25, 0]], "relaxed_in": "r²SCAN+rVV10", "starting_structure": "a calculated one from the Alexandria database"}, "ground_state": {"method": "r²SCAN+rVV10", "program": "our DFT code", "energy_above_hull_meV_per_atom": 5, "magnetic_order": "none"}, "notes_on_the_results": {"notes": ["VASP then ran DD-RSH-CAM on six of the defect's structures and on the perfect cell, with the atoms held. Those are the states that were stable in r²SCAN or might become so, and the hybrid hasn't tested any other charge. The valence-band top is the perfect cell's highest level, moved by r²SCAN's step from its k-point to the true top, and the gap of 3.7 eV is DD-RSH-CAM's by our DFT code. DD-RSH-CAM's share of exact exchange falls from 100% at short range to 22% at long range, which is the inverse of the crystal's electronic permittivity, and is half way between at 0.4 Å.", "As the Fermi level rises through the gap, the defect's charge goes from +2 to 0, then −2. (+2/0) lies 1.07 eV above the valence-band top and 2.65 eV below the conduction-band bottom. It takes more than one electron at once, but there the charge +1 lies 0.04 eV higher, so near that a negative U isn't shown. (0/−2) lies 3.35 eV above the valence-band top and 0.36 eV below the conduction-band bottom. It takes more than one electron at once (negative U), and there the charge −1 lies 0.24 eV higher.", "Counting from the valence-band top, the study from r²SCAN+rVV10's energies, in HSE06's gap of 3.0 eV, has (+2/+1) at 0.63 eV; (+1/0) at 0.74 eV; (0/−2) at 2.78 eV. That puts (+2/+1) 2.37 eV, (+1/0) 2.25 eV and (0/−2) 0.21 eV below HSE06's conduction-band bottom.", "At a charge of −2, it has 4 Ba at 2.91 Å and 4 S at 3.26 Å. At a charge of 0, it has 1 S at 2.28 Å. At a charge of +2, it has 2 S at 2.43 Å and 1 Se at 2.62 Å, and one Ba atom has moved 1.0 Å away from it.", "Not every starting structure settled in the search for a distortion that traps a hole at a charge of −2, so a lower state at a charge of −1 may have been missed."], "on_the_method": {"known_error": "This sort of defect wasn't checked systematically, but donors' levels deeper than 0.1 eV were 0.4 eV from measured ones on average, and anion vacancies' 0.2 eV."}}, "run_times": {"this_property": ["Our DFT code, r²SCAN DFPT permittivity and Born charges with their ground state (8 atoms, 54 k-points, further k-points of its own for the field's response): 15 s on 16 vCPUs (AMD EPYC).", "Our DFT code, RPA@r²SCAN dielectric matrix at one q-point with its ground state (8 atoms, 2 k-points, 1,118 empty bands, 150 eV screening cutoff): 30 s on 16 vCPUs (Intel Xeon).", "Our DFT code, DD-RSH-CAM single point (8 atoms, 45 k-points): 60 s on 16 vCPUs (Intel Xeon).", "Our DFT code, DD-RSH-CAM's screened stand-in single point with band energies (8 atoms, 45 k-points, bands at 3 k-points): 95 s on 16 vCPUs (Intel Xeon).", "Our DFT code, r²SCAN single point, 2 runs (8 atoms): 7 s (32 k-points) and 11 s (128 k-points) on 4 vCPUs (AMD EPYC).", "Our DFT code, r²SCAN single point with band energies, 2 runs (8 atoms, 32 k-points): 9 s (bands at 15 k-points) and 15 s (bands at 63 k-points) on 4 vCPUs (AMD EPYC).", "Our DFT code, HSE06 single point with band energies (8 atoms, 45 k-points, bands at 3 k-points): 53 s on 16 vCPUs (Intel Xeon).", "Our DFT code, r²SCAN single point with band energies (8 atoms, 105 k-points, bands at 4 k-points): 14 s on 4 vCPUs (Intel Xeon).", "Our DFT code, r²SCAN DFPT Γ-point phonons, permittivity and Born charges with their ground state (8 atoms, 54 k-points, further k-points of its own for the field's response): 37 s on 16 vCPUs (Intel Xeon).", "pydefect, finite-size charge corrections, 34 runs: 2 to 7 s each on 4 vCPUs, summing to 86 s.", "Its runs, timed or not, include those on the perfect crystal, and the semilocal search for the defect's structures."]}}